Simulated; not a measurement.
{"material": "AgMg(110) on Hf-ended SrHfO₃(010) (orthorhombic perovskite structure)", "family": "metal films on oxides and halides", "design": {"metal": "AgMg(110)", "substrate": "SrHfO3(010):Hf"}, "interface": "AgMg(110) on Hf-ended SrHfO₃(010) (orthorhombic perovskite structure)", "metal_structure": "caesium chloride", "model": "A clean film on a clean face, at 0 K. It is strained to a common cell with at least six of its atoms to a layer, and never to a smaller one or a multiple of that, even where the two lattices match, so it usually meets the face at many different sites. The work of adhesion is the work to part them, or twice the metal's surface energy if that is less. The contact angle follows from it by the Young–Dupré equation.", "method": "r²SCAN+rVV10 with PAW at 450 eV, in the DFT code. The learned potential PET-MAD searched for the face's reconstruction and the film's placing, and DFT relaxed the lowest that it found, with the ceramic's lower half held and the film's outer layers rigid. There is no dipole correction. Each material's crystal and surface energy, and an insulator's band edges, were calculated once beforehand, and aren't among this design's timed runs.", "check_against_measurements": {"summary": "The work of adhesion was compared with published wetting, mostly read at second hand (Harding 1970, Ogino 1973, Li 1992, Gladkikh 2015, and others). Nearly all is of liquid drops, whose works were divided by 0.78, the median ratio of the liquids' measured tensions to the calculated surface energies. On 46 pairs, changes were 0.73 J/m² off, against 0.84 for predicting none, but changes of substrate alone were no better than predicting none, and Fe, Co and Ni on silica came out about 1 J/m² too low. So the least change is supported only for a change of metal. A single contact angle, fitted to all pairs, does better, at 0.60. Pairs that reacted in the laboratory were left out, though some are allowed here, such as Ti on MgO. The angle was not scored, and the height and the barrier are unchecked. Three pairs that were found later, on Y₂O₃ and BaTiO₃, were missed by 0.4 to 0.6 J/m², and leave those figures nearly as they are. Only 16 of the listed crystals were compared, so the rest are unchecked, as are films of Sb, Bi and compounds.", "properties": {"work of adhesion": {"bar": "missed, with an error in a change of 0.73 J/m² where at most 0.45 was allowed, and 73% of signs right where 80% were needed", "least_change_taken_as_resolved": "0.8 J/m²"}}, "failed": {"a work of adhesion's change between two substrates": "an error in a change of 0.68 J/m², against a bar of 0.45 and 0.60 for predicting no change"}}, "warnings": ["This face's ending names its highest atoms, or an ionic crystal's highest cation, which needn't make up its whole outer plane.", "The film is perfectly ordered, and none of its elements is let gather at a face. Its contact angle is only formal."], "caution": "Some of these results are doubtful; see the notes after them.", "work_of_adhesion_J_per_m2": 1.27, "work_to_part_J_per_m2": 1.27, "work_to_part_before_sides_relax_J_per_m2": 1.94, "work_to_part_by_PET_MAD_J_per_m2": 0.97, "given_back_as_sides_relax_J_per_m2": {"film": 0.18, "ceramic": 0.49}, "contact_angle_degrees": 81, "metal_surface_energy_J_per_m2": 1.09, "ceramic_surface_energy_mean_of_both_faces_J_per_m2": 1.52, "first_layer_above_highest_ceramic_atom_angstrom": 2.0, "first_layer_to_nearest_ceramic_atom": {"Ag–Sr": {"least_angstrom": 5.0, "mean_angstrom": 5.28, "film_atoms": 9, "film_atoms_near_the_least": 7, "near_means_within_angstrom": 0.35}, "Ag–O": {"least_angstrom": 3.08, "mean_angstrom": 3.32, "film_atoms": 9, "film_atoms_near_the_least": 7, "near_means_within_angstrom": 0.35}, "Ag–Hf": {"least_angstrom": 2.97, "mean_angstrom": 3.1, "film_atoms": 9, "film_atoms_near_the_least": 8, "near_means_within_angstrom": 0.35}, "Mg–Sr": {"least_angstrom": 3.51, "mean_angstrom": 4.4, "film_atoms": 9, "film_atoms_near_the_least": 1, "near_means_within_angstrom": 0.35}, "Mg–O": {"least_angstrom": 2.06, "mean_angstrom": 2.27, "film_atoms": 9, "film_atoms_near_the_least": 8, "near_means_within_angstrom": 0.35}, "Mg–Hf": {"least_angstrom": 3.01, "mean_angstrom": 3.19, "film_atoms": 9, "film_atoms_near_the_least": 8, "near_means_within_angstrom": 0.35}}, "in_the_top_angstrom_of_a_cell_of_the_bare_face": "4 O and 2 Hf", "area_angstrom2": 133.1, "film_principal_strains": [0.0104, -0.0428], "angle_as_laid_between_film_shortest_in_plane_bond_and_face_shortest_repeat_degrees": 0.0, "k_mesh": [5, 1, 1], "electron_barrier_with_HSE06_edges_eV": 1.73, "ceramic_HSE06_gap_on_its_mesh_eV": 5.88, "barrier_range_over_the_middle_atoms_eV": 0.8, "barrier_definition": "The bulk's HSE06 conduction edge, lined up on the electrostatic potential at the slab's middle atoms, less the slab's r²SCAN+rVV10 Fermi level. The range is the span of those atoms' line-ups. That span is between single sites of a thin, relaxed slab, and isn't the mean's error. In 173 test designs the innermost atoms alone moved the mean by at most about 0.25 eV.", "bulk_HSE06_and_r2SCAN_edges_seconds_on_16_CPUs": 79, "crystals": ["SrHfO₃ is indexed in Pnma, with a = 5.781 Å, b = 8.139 Å, c = 5.754 Å, as DFT relaxed it. It started from the Materials Project's entry mp-3378, which PET-MAD relaxed first.", "AgMg is indexed in Pm-3m, with a = 3.288 Å, as DFT relaxed it. It started from the Crystallography Open Database's entry 1509456, which PET-MAD relaxed first."], "structure_relaxed_by_PET_MAD": {"cell_angstrom": [[5.754, 0.0, 0.0], [0.0, 23.124, 0.0], [0.0, 0.0, 26.876]], "elements": ["Sr", "Sr", "Sr", "Sr", "Sr", "Sr", "Sr", "Sr", "O", "O", "O", "O", "O", "O", "O", "O", "O", "O", "O", "O", "O", "O", "O", "O", "Hf", "Hf", "Hf", "Hf", "Hf", "Hf", "Hf", "Hf", "O", "O", "O", "O", "O", "O", "O", "O", "Sr", "Sr", "Sr", "Sr", "Sr", "Sr", "Sr", "Sr", "O", "O", "O", "O", "O", "O", "O", "O", "O", "O", "O", "O", "O", "O", "O", "O", "Hf", "Hf", "Hf", "Hf", "Hf", "Hf", "Hf", "Hf", "O", "O", "O", "O", "O", "O", "O", "O", "Mg", "Mg", "Mg", "Mg", "Mg", "Mg", "Mg", "Mg", "Mg", "Ag", "Ag", "Ag", "Ag", "Ag", "Ag", "Ag", "Ag", "Ag", "Mg", "Mg", "Mg", "Mg", "Mg", "Mg", "Mg", "Mg", "Mg", "Ag", "Ag", "Ag", "Ag", "Ag", "Ag", "Ag", "Ag", "Ag", "Mg", "Mg", "Mg", "Mg", "Mg", "Mg", "Mg", "Mg", "Mg", "Ag", "Ag", "Ag", "Ag", "Ag", "Ag", "Ag", "Ag", "Ag", "Mg", "Mg", "Mg", "Mg", "Mg", "Mg", "Mg", "Mg", "Mg", "Ag", "Ag", "Ag", "Ag", "Ag", "Ag", "Ag", "Ag", "Ag"], "positions_angstrom": [[5.654, 5.559, 5.641], [5.654, 11.34, 5.641], [5.654, 17.121, 5.641], [5.654, 22.902, 5.641], [2.976, 2.668, 5.642], [2.976, 8.449, 5.642], [2.976, 14.23, 5.642], [2.976, 20.011, 5.642], [5.371, 3.041, 5.5], [5.371, 8.822, 5.5], [5.371, 14.603, 5.5], [5.371, 20.384, 5.5], [3.26, 0.15, 5.5], [3.26, 5.931, 5.5], [3.26, 11.712, 5.5], [3.26, 17.493, 5.5], [1.665, 4.096, 7.228], [1.665, 9.878, 7.228], [1.665, 15.659, 7.228], [1.665, 21.44, 7.228], [1.212, 1.206, 7.228], [1.212, 6.987, 7.228], [1.212, 12.768, 7.228], [1.212, 18.549, 7.228], [2.87, 23.099, 7.483], [2.87, 5.756, 7.483], [2.87, 11.537, 7.483], [2.87, 17.318, 7.483], [0.007, 2.865, 7.483], [0.007, 8.646, 7.483], [0.007, 14.427, 7.483], [0.007, 20.208, 7.483], [4.503, 4.524, 7.822], [4.503, 10.305, 7.822], [4.503, 16.086, 7.822], [4.503, 21.867, 7.822], [4.128, 1.633, 7.822], [4.128, 7.414, 7.822], [4.128, 13.195, 7.822], [4.128, 18.976, 7.822], [2.896, 3.077, 9.545], [2.885, 8.832, 9.544], [2.921, 14.503, 9.617], [2.933, 20.252, 9.711], [5.726, 0.059, 9.507], [5.707, 5.932, 9.532], [5.736, 11.689, 9.55], [5.75, 17.395, 9.733], [2.454, 5.688, 9.627], [2.468, 11.604, 9.548], [2.559, 17.275, 9.62], [2.427, 23.101, 9.619], [0.45, 2.837, 9.598], [0.424, 8.45, 9.571], [0.438, 14.409, 9.61], [0.344, 20.289, 9.609], [4.231, 1.596, 11.044], [4.174, 7.348, 11.116], [4.381, 12.958, 11.18], [4.433, 18.781, 11.734], [4.551, 4.578, 11.341], [4.39, 10.186, 11.084], [4.293, 15.864, 11.214], [4.442, 21.804, 11.182], [-0.052, 2.842, 11.562], [-0.05, 8.765, 11.519], [-0.046, 14.425, 11.581], [0.127, 20.305, 11.633], [2.994, 0.042, 11.554], [2.897, 5.912, 11.621], [2.881, 11.544, 11.517], [2.844, 17.313, 11.636], [1.427, 1.489, 12.179], [1.172, 7.033, 12.178], [1.657, 13.142, 11.948], [1.556, 18.88, 11.55], [1.545, 4.251, 11.942], [1.511, 10.018, 11.56], [1.285, 16.022, 12.005], [1.703, 21.637, 12.052], [6.609, 16.136, 14.023], [8.044, 36.522, 13.898], [4.586, 18.635, 13.967], [6.527, 23.833, 14.019], [8.301, 21.178, 13.921], [2.437, 26.239, 13.381], [7.291, 30.936, 14.15], [5.772, 28.592, 12.984], [4.964, 34.051, 14.295], [7.527, 18.629, 14.515], [9.454, 16.055, 14.46], [5.45, 21.176, 14.533], [4.972, 26.305, 14.497], [9.547, 23.684, 14.437], [3.397, 28.75, 14.538], [7.928, 33.729, 14.428], [10.092, 31.391, 14.294], [5.243, 36.8, 14.496], [8.543, 17.301, 16.746], [4.756, 14.801, 16.842], [6.611, 19.919, 16.756], [8.623, 25.054, 16.643], [4.707, 22.466, 16.801], [6.827, 27.592, 16.3], [8.942, 32.676, 16.714], [4.973, 30.067, 16.669], [6.63, 35.246, 16.641], [5.66, 17.352, 16.447], [7.61, 14.707, 16.409], [9.435, 19.901, 16.499], [5.792, 24.986, 16.772], [7.562, 22.498, 16.371], [9.683, 27.532, 16.907], [6.118, 32.54, 16.405], [7.854, 30.124, 16.748], [9.468, 35.392, 16.542], [6.738, 16.014, 19.051], [8.656, 36.569, 19.051], [4.82, 18.584, 19.051], [6.738, 23.722, 19.051], [8.656, 21.153, 19.051], [4.82, 26.292, 19.051], [6.738, 31.43, 19.051], [8.656, 28.861, 19.051], [4.82, 34.0, 19.051], [7.697, 18.584, 19.051], [9.615, 16.014, 19.051], [5.779, 21.153, 19.051], [7.697, 26.292, 19.051], [9.615, 23.722, 19.051], [5.779, 28.861, 19.051], [7.697, 34.0, 19.051], [9.615, 31.43, 19.051], [5.779, 36.569, 19.051], [8.656, 17.299, 21.376], [4.82, 14.73, 21.376], [6.738, 19.868, 21.376], [8.656, 25.007, 21.376], [4.82, 22.438, 21.376], [6.738, 27.576, 21.376], [8.656, 32.715, 21.376], [4.82, 30.146, 21.376], [6.738, 35.284, 21.376], [5.779, 17.299, 21.376], [7.697, 14.73, 21.376], [9.615, 19.868, 21.376], [5.779, 25.007, 21.376], [7.697, 22.438, 21.376], [9.615, 27.576, 21.376], [5.779, 32.715, 21.376], [7.697, 30.146, 21.376], [9.615, 35.284, 21.376]]}, "structure_relaxed_by_DFT": {"cell_angstrom": [[5.754, 0.0, 0.0], [0.0, 23.124, 0.0], [0.0, 0.0, 26.876]], "elements": ["Sr", "Sr", "Sr", "Sr", "Sr", "Sr", "Sr", "Sr", "O", "O", "O", "O", "O", "O", "O", "O", "O", "O", "O", "O", "O", "O", "O", "O", "Hf", "Hf", "Hf", "Hf", "Hf", "Hf", "Hf", "Hf", "O", "O", "O", "O", "O", "O", "O", "O", "Sr", "Sr", "Sr", "Sr", "Sr", "Sr", "Sr", "Sr", "O", "O", "O", "O", "O", "O", "O", "O", "O", "O", "O", "O", "O", "O", "O", "O", "Hf", "Hf", "Hf", "Hf", "Hf", "Hf", "Hf", "Hf", "O", "O", "O", "O", "O", "O", "O", "O", "Mg", "Mg", "Mg", "Mg", "Mg", "Mg", "Mg", "Mg", "Mg", "Ag", "Ag", "Ag", "Ag", "Ag", "Ag", "Ag", "Ag", "Ag", "Mg", "Mg", "Mg", "Mg", "Mg", "Mg", "Mg", "Mg", "Mg", "Ag", "Ag", "Ag", "Ag", "Ag", "Ag", "Ag", "Ag", "Ag", "Mg", "Mg", "Mg", "Mg", "Mg", "Mg", "Mg", "Mg", "Mg", "Ag", "Ag", "Ag", "Ag", "Ag", "Ag", "Ag", "Ag", "Ag", "Mg", "Mg", "Mg", "Mg", "Mg", "Mg", "Mg", "Mg", "Mg", "Ag", "Ag", "Ag", "Ag", "Ag", "Ag", "Ag", "Ag", "Ag"], "positions_angstrom": [[5.654, 5.559, 5.641], [5.654, 11.34, 5.641], [5.654, 17.121, 5.641], [5.654, 22.902, 5.641], [2.976, 2.668, 5.642], [2.976, 8.449, 5.642], [2.976, 14.23, 5.642], [2.976, 20.011, 5.642], [5.371, 3.041, 5.5], [5.371, 8.822, 5.5], [5.371, 14.603, 5.5], [5.371, 20.384, 5.5], [3.26, 0.15, 5.5], [3.26, 5.931, 5.5], [3.26, 11.712, 5.5], [3.26, 17.493, 5.5], [1.665, 4.096, 7.228], [1.665, 9.878, 7.228], [1.665, 15.659, 7.228], [1.665, 21.44, 7.228], [1.212, 1.206, 7.228], [1.212, 6.987, 7.228], [1.212, 12.768, 7.228], [1.212, 18.549, 7.228], [2.87, 23.099, 7.483], [2.87, 5.756, 7.483], [2.87, 11.537, 7.483], [2.87, 17.318, 7.483], [0.007, 2.865, 7.483], [0.007, 8.646, 7.483], [0.007, 14.427, 7.483], [0.007, 20.208, 7.483], [4.503, 4.524, 7.822], [4.503, 10.305, 7.822], [4.503, 16.086, 7.822], [4.503, 21.867, 7.822], [4.128, 1.633, 7.822], [4.128, 7.414, 7.822], [4.128, 13.195, 7.822], [4.128, 18.976, 7.822], [2.906, 3.065, 9.555], [2.872, 8.842, 9.531], [2.907, 14.496, 9.609], [2.922, 20.252, 9.705], [5.72, 0.046, 9.51], [5.704, 5.926, 9.527], [5.738, 11.688, 9.556], [5.748, 17.4, 9.729], [2.454, 5.679, 9.611], [2.467, 11.612, 9.527], [2.554, 17.256, 9.59], [2.426, 23.126, 9.601], [0.449, 2.867, 9.584], [0.423, 8.441, 9.545], [0.43, 14.409, 9.589], [0.34, 20.328, 9.576], [4.254, 1.578, 11.045], [4.168, 7.346, 11.078], [4.367, 12.961, 11.159], [4.418, 18.784, 11.696], [4.546, 4.576, 11.361], [4.367, 10.179, 11.052], [4.281, 15.87, 11.18], [4.437, 21.8, 11.153], [-0.035, 2.842, 11.548], [-0.071, 8.76, 11.491], [-0.063, 14.432, 11.56], [0.119, 20.31, 11.608], [2.986, 0.036, 11.541], [2.899, 5.905, 11.598], [2.871, 11.542, 11.506], [2.834, 17.318, 11.614], [1.414, 1.467, 12.142], [1.174, 7.035, 12.143], [1.651, 13.157, 11.894], [1.534, 18.87, 11.445], [1.557, 4.254, 11.94], [1.47, 10.039, 11.491], [1.264, 16.036, 11.967], [1.711, 21.611, 12.004], [6.611, 16.134, 13.998], [8.078, 36.574, 13.849], [4.589, 18.629, 13.946], [6.504, 23.827, 14.013], [8.256, 21.159, 13.911], [2.357, 26.27, 13.48], [7.308, 31.009, 14.119], [5.808, 28.597, 13.008], [5.034, 34.089, 14.268], [7.538, 18.605, 14.505], [9.452, 16.048, 14.448], [5.42, 21.172, 14.498], [4.977, 26.29, 14.468], [9.507, 23.652, 14.423], [3.401, 28.802, 14.52], [7.999, 33.813, 14.451], [10.108, 31.447, 14.281], [5.266, 36.822, 14.473], [8.564, 17.314, 16.737], [4.791, 14.817, 16.825], [6.597, 19.928, 16.722], [8.63, 25.063, 16.609], [4.71, 22.475, 16.779], [6.83, 27.608, 16.259], [8.969, 32.693, 16.713], [4.992, 30.089, 16.645], [6.656, 35.278, 16.614], [5.668, 17.361, 16.44], [7.655, 14.722, 16.421], [9.424, 19.918, 16.498], [5.798, 25.001, 16.76], [7.56, 22.498, 16.397], [9.691, 27.547, 16.88], [6.148, 32.572, 16.409], [7.866, 30.145, 16.733], [9.515, 35.401, 16.571], [6.736, 16.018, 19.038], [8.654, 36.573, 19.038], [4.818, 18.587, 19.038], [6.736, 23.726, 19.038], [8.654, 21.156, 19.038], [4.818, 26.295, 19.038], [6.736, 31.434, 19.038], [8.654, 28.864, 19.038], [4.818, 34.003, 19.038], [7.695, 18.587, 19.038], [9.613, 16.018, 19.038], [5.777, 21.156, 19.038], [7.695, 26.295, 19.038], [9.613, 23.726, 19.038], [5.777, 28.864, 19.038], [7.695, 34.003, 19.038], [9.613, 31.434, 19.038], [5.777, 36.573, 19.038], [8.654, 17.302, 21.362], [4.818, 14.733, 21.362], [6.736, 19.872, 21.362], [8.654, 25.01, 21.362], [4.818, 22.441, 21.362], [6.736, 27.58, 21.362], [8.654, 32.719, 21.362], [4.818, 30.149, 21.362], [6.736, 35.288, 21.362], [5.777, 17.302, 21.362], [7.695, 14.733, 21.362], [9.613, 19.872, 21.362], [5.777, 25.01, 21.362], [7.695, 22.441, 21.362], [9.613, 27.58, 21.362], [5.777, 32.719, 21.362], [7.695, 30.149, 21.362], [9.613, 35.288, 21.362]]}, "notes_on_the_results": {"warnings": ["The first layer's atoms have moved sideways against one another by 1.1 Å in rms, so that layer has turned or rearranged under the rest of the film, and the results are for that structure. In PET-MAD this placing takes 0.97 J/m² to part, against a median of 0.86 for all 16.", "The ceramic's top, from which the height is taken, is at its highest O, and 0.35 Å above the bare face's. Of the atoms in its outer 1 Å, 7 of 16 O have risen by 0.11 to 0.38 Å, 3 of 8 Hf have risen by 0.10 to 0.12 Å and 8 of 16 O have sunk by 0.14 to 0.32 Å. The rest have kept their heights within 0.1 Å.", "In every placing that PET-MAD tried, some atom left its layer, so this interface is not abrupt."]}, "run_times": ["search of a film's placings with PET-MAD (152 atoms): 279 s on 16 vCPUs (AMD EPYC).", "r²SCAN+rVV10 relaxation of a slab, 5 runs (72 to 152 atoms): 43 to 1,496 s each on 16 vCPUs (AMD EPYC, Intel Xeon).", "r²SCAN+rVV10 levels of a slab (152 atoms): 139 s on 16 vCPUs (AMD EPYC)."]}